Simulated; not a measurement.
{"formula": "MoCr10C3", "space_group": "Fm-3m", "property": "Bader charges", "method": {"name": "r²SCAN, with Bader's analysis of the density", "program": "our DFT code", "known_error": "In our tests on over 100 crystals, our DFT code's and VASP's mean charges of an element differed by 0.01 e in the median, and by about 0.3 e at most, in perchlorates, where our DFT code's match a calculation with all the electrons."}, "notes": ["Sites are numbered by element in the order of the structure's list, and are given only where an element's atoms differ by 0.05 e or more.", "A Bader charge is not an oxidation state: in a salt it's usually smaller, and in an alloy it also counts how the atoms share the space.", "Our own script averages the atoms' charges, and gives any maximum of the density on a bond between two like atoms of a non-metal or metalloid to those atoms.", "Electrons between the atoms, as in an electride, count as an atom's unless the density has a maximum there.", "The remaining notes are on the crystal's structure and ground state.", "r²SCAN puts the magnetic metals Cr, Fe and Co too low in energy beside many of their compounds, so one that has been made can seem unstable, most of all where that element is among its competing phases.", "r²SCAN can give a metal moments that are too large, or that the real one lacks, and can choose the wrong order."], "caution": "The crystal's structure or ground state is in some doubt; see the notes after the results.", "values": {"mean_charges_e": {"Mo": 0.03, "Cr": 0.53, "C": -1.76}, "charges_of_unlike_sites_e": {"Cr1": 0.59, "Cr2": 0.48}, "mean_basin_volumes_Å3": {"Mo": 16.1, "Cr": 10.9, "C": 10.5}}, "structure": {"cell": {"a": 10.778}, "sites": [["Mo", "8c", 0.25, 0.25, 0.25], ["Cr", "32f", 0.3848, 0.3848, 0.3848], ["Cr", "48h", 0, 0.1707, 0.1707], ["C", "24e", 0.273, 0, 0]], "relaxed_in": "r²SCAN", "starting_structure": "a calculated one from the Alexandria database"}, "ground_state": {"method": "r²SCAN", "program": "our DFT code", "energy_above_hull_meV_per_atom": 125, "magnetic_order": "antiferromagnetic"}, "notes_on_the_results": {"notes": ["The remaining notes are on the crystal's structure and ground state.", "A non-collinear magnetic order, of which none was calculated, is likely to be lower.", "In its magnetic order, a distortion strains the crystal by up to 0.3% and shifts atoms by up to 0.08 Å, which is averaged out in the structure that is given."]}, "run_times": {"this_property": ["Our DFT code, r²SCAN single point with Bader charges (28 atoms, 7×7×7 k-mesh, spin-polarised): 28 min on 16 vCPUs (AMD EPYC)."]}}